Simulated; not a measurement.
{"fragment": "CH3CCH", "formula": "C3H4", "face": "tetragonal MoSi₂(110)", "about": "Part of a network of reactions for the thermal atomic layer deposition of MoSi2 on itself. The slab was cut from the crystal at rev-vdW-DF2's lattice (a = 3.215, c = 7.867 Å), and is 6.8 Å thick, with its lowest 50% of atoms held and Mo and Si outermost. In rev-vdW-DF2 its surface energy is 8% above that of the lowest face that was tried, (112), at chemical potentials midway between those of the film's equilibria with its two neighbouring solids. In rev-vdW-DF2's tests of this slab with Cl, CO and an adatom, a finer k-mesh than the energies' moved an energy of adsorption by up to 0.005 eV (0.2%), a wider cell (where the site was the same) by 0.007 eV (0.3%), and more held layers by 0.04 eV (2.1%), where the percentages are of those energies' mean size. The film is taken to be this form of the crystal, though it may grow in another, or be amorphous.", "method": "Plane-wave PAW DFT. rev-vdW-DF2 made the structures and vibrations, from starts that learned potentials proposed, and r²SCAN+rVV10, optB88-vdW and RPBE are single points on those structures. optB88-vdW is close kin to rev-vdW-DF2, so their agreement shows little, and RPBE has no dispersion, so it binds large fragments too weakly. A star marks what is adsorbed. Each fragment is alone in its cell on a clean face, where a film that grows is crowded and rough. Energies are electronic, with no zero-point energy unless they say so. The slab is Mo28Si56, with its lowest 42 atoms held, in a cell of 1.25 nm² by 22.5 Å, with a dipole correction. Its k-mesh is 2×2 shifted for structures and 3×3 for energies, which are extrapolated from a Gaussian smearing of 0.2 eV. Each energy had a search for lower electronic states. rev-vdW-DF2's also tested for a magnet, and the other methods have spin only where it found one. Free molecules and solids were relaxed in rev-vdW-DF2 too, in cells and meshes of their own, and each method has one cutoff for them and the slab. Atoms count as bonded within 1.22 times the sum of their covalent radii plus 0.1 Å, and hollows of different stacking aren't told apart. Wavenumbers are with the slab held still, so by the reduced mass the stretch of a bond to one of its atoms is too low, by up to about half where that atom is much the lighter.", "search": "The learned potential PET-MAD relaxed 112 starts, which were made by docking it at random sites. It then tried 64 changes to the lowest. Another learned potential relaxed 144 more starts. DFT relaxed 3 of the proposed structures.", "known_errors": ["Against 9 binding energies of H, O and small molecules on Ru, Rh and Ir, derived from measurements, the mean absolute error was 0.33 eV (29% of the mean size) in rev-vdW-DF2, 0.49 (43%) in r²SCAN+rVV10, 0.33 (29%) in optB88-vdW and 0.29 (25%) in RPBE. In rev-vdW-DF2, all of them were too strong. RPBE's error is mostly that of NH₃ and two alkanes, which it binds too weakly or not at all. In rev-vdW-DF2, 7 differences between them of over 0.2 eV (0.61 on average) were 25% off, and 100% had the right sign. So rev-vdW-DF2 missed our pass mark (0.2 eV and 25%, with differences under 50% off and 85% right in sign). Trends between faces are barely tested. No measured case had a halogen, a precursor or a large ligand, or was on Mo or a compound.", "A random 75 early fragments were searched again, about three times as hard and from another seed. In rev-vdW-DF2 that found a state over 0.1 eV lower (3% of a mean formation energy) in 6 of them, by at most 0.8 eV. The larger ones among them had had about 50 to 65 starts on PET-MAD, where later ones have 112."], "adsorption_energy_eV": {"reaction": "CH3CCH(g) → CH3CCH*", "rev-vdW-DF2": -2.97, "r²SCAN+rVV10": -3.16, "optB88-vdW": -2.89, "RPBE": -2.05, "range": "1.11 eV, 40% of their mean size (0.27 eV without RPBE)", "signs": "agree"}, "formation_energy_eV": {"reaction": "3 CH4(g) → CH3CCH* + 4 H2(g)", "rev-vdW-DF2": 1.87, "r²SCAN+rVV10": 2.15, "optB88-vdW": 1.88, "RPBE": 2.91, "range": "1.04 eV, 47% of their mean size (0.28 eV without RPBE)", "signs": "agree"}, "desorption": {"about": "Whole, by detailed balance with an ideal gas, assuming that every collision sticks with no barrier, on 15 sites a nm². It may react sooner. The adsorbate's atoms vibrate harmonically on a rigid slab, with imaginary modes and those under 50 cm⁻¹ raised to that, which understates the entropy of what is loosely bound.", "°C": [200, 300, 400], "rev-vdW-DF2_zero_point_change_on_adsorbing_eV": 0.08, "free_energy_of_adsorption_at_10_Pa_eV": {"rev-vdW-DF2": [-1.59, -1.31, -1.04], "r²SCAN+rVV10": [-1.78, -1.5, -1.23], "optB88-vdW": [-1.51, -1.24, -0.96], "RPBE": [-0.68, -0.4, -0.12]}, "log10_rate_constant_per_s": {"rev-vdW-DF2": [-12.8, -7.5, -3.7], "r²SCAN+rVV10": [-14.8, -9.1, -5.1], "optB88-vdW": [-12.0, -6.8, -3.2], "RPBE": [-3.1, 0.6, 3.1], "range": [11.7, 9.7, 8.2], "range_without_RPBE": [2.8, 2.3, 1.9]}}, "in_rev-vdW-DF2": {"bonded": "C to 1 Mo and 1 Si (×2)", "bonds_to_the_slab_Å": {"C1–Si(s)": [1.87], "C1–Mo(s)": [2.3], "C3–Si(s)": [1.9], "C3–Mo(s)": [2.33]}, "own_bonds_Å": {"C1–H2": 1.1, "C1–C3": 1.41, "C3–C4": 1.51, "C4–H5": 1.1, "C4–H6": 1.1, "C4–H7": 1.1}, "bader_charge_e": -1.62, "bader_charges_e": {"C1": -0.89, "H2": 0.04, "C3": -0.81, "C4": 0.03, "H5": 0.01, "H6": 0.01, "H7": -0.01}, "work_function_eV": {"clean": 4.45, "with_it": 4.24}, "d_band_centre_of_the_bonded_atoms_when_clean_eV": -0.11, "largest_move_of_a_slab_atom_Å": 0.23, "wavenumbers_cm-1": "131 190 203 295 342 424 462 654 754 932 990 1013 1144 1329 1349 1418 1427 2905 2960 2975 2998", "poses_and_their_eV_above_it_on_the_structures_mesh": [["C to 1 Mo and 1 Si (×2)", 0.0], ["C to 1 Mo and 2 Si (×2)", 0.44], ["C to 1 Mo and 1 Si (×2)", 0.47]], "structure_Å": "C1 0.00 0.00 1.55; H2 0.69 0.22 2.38; C3 -1.38 0.27 1.61; C4 -2.07 0.80 2.85; H5 -1.45 1.56 3.36; H6 -2.24 -0.03 3.56; H7 -3.05 1.24 2.63; Si(s) 0.52 -1.07 0.10; Mo(s) -0.42 1.61 -0.03; Si(s) -2.26 -0.52 0.13"}, "run_times": ["a search for a fragment's poses with the learned potential PET-MAD (91 atoms): 440 s on 16 vCPUs (Intel Xeon).", "relaxations with a learned potential, and not DFT (91 atoms): 25 s on one shared H100.", "rev-vdW-DF2 relaxation of a slab, 4 runs (84 to 91 atoms): 23 to 108 s each on 16 vCPUs (AMD EPYC, Intel Xeon).", "rev-vdW-DF2 single point on a slab, with a search for lower electronic states, 3 runs (84 to 91 atoms): 35 to 324 s each on 16 vCPUs (AMD EPYC, Intel Xeon).", "r²SCAN+rVV10 single point on a slab, with a search for lower electronic states, 2 runs (84 to 91 atoms): 251 to 261 s each on 16 vCPUs (AMD EPYC, Intel Xeon).", "optB88-vdW single point on a slab, with a search for lower electronic states, 2 runs (84 to 91 atoms): 63 to 92 s each on 16 vCPUs (AMD EPYC, Intel Xeon).", "RPBE single point on a slab, with a search for lower electronic states, 2 runs (84 to 91 atoms): 30 to 101 s each on 16 vCPUs (AMD EPYC, Intel Xeon).", "rev-vdW-DF2 force constants of an adsorbate by finite differences in the DFT code, 2 runs (91 atoms): 248 to 565 s each on 16 vCPUs (AMD EPYC, Intel Xeon)."]}